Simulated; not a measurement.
{"formula": "Ca2Cu4Sn3Ge", "space_group": "P-4m2", "property": "orbital make-up of the electronic states", "method": {"name": "r²SCAN, with Löwdin's projections of the states", "program": "our DFT code", "known_error": "In our tests on 61 crystals, our DFT code and VASP agreed within 0.05 eV on a centre and 1 point on a share nine times in ten, but another choice of orbitals often changes a share by 10 to 60% of itself, and typically moves a centre by 0.1 eV, or by 0.3 for an early metal's d and 0.7 for a metal's p."}, "notes": ["Our DFT code projects the states on free atoms' orbitals, made orthogonal by Löwdin's method, and our own script averages over energy, so counts and shares are approximate.", "A shell's centre is the mean energy of the middle 80% of its filled states, over all its element's atoms, and its marks are the means around their 10% and 90% points. Its count includes its share of the bonds, so a formally empty shell has one too.", "Energies are from the Fermi level, and states are counted down to −12 eV, or −17 for Sn 5s, Sn 5p, Ge 4s and Ge 4p. A shell may have gaps between its marks, so its centre is a mean and needn't be a level. Weight in a distant band can pull a mark far out, and the centre too.", "Densities of states are of both spins, and are converged to about 5%, except beside narrow peaks and in dips. Those at the Fermi level are averaged over about 0.1 eV, so beside a steep edge they take in its tail.", "The rest of the states lies in shells that aren't named, such as most elements' outer s, or in no orbital, as between the atoms. Most metals' empty p shells aren't projected on, so their neighbours' counts and shares take in part of that weight.", "The empty d shell of Ca is projected on for the shares, and not for the counts.", "The d shell of Ca is wide enough to take in part of the neighbours' states, so its weight at the Fermi level can be too high.", "These states are calculated without spin–orbit coupling, which would split Sn 5p."], "values": {"filled_shells": {"Cu 3d": {"electrons_per_atom": 9.7, "centre_eV": -3.31, "lower_mark_eV": -4.1, "upper_mark_eV": -2.4}, "Sn 5s": {"electrons_per_atom": 1.6, "centre_eV": -7.54, "lower_mark_eV": -9.6, "upper_mark_eV": -2.4}, "Sn 5p": {"electrons_per_atom": 3.4, "centre_eV": -2.73, "lower_mark_eV": -5.6, "upper_mark_eV": -0.5}, "Ge 4s": {"electrons_per_atom": 1.6, "centre_eV": -8.27, "lower_mark_eV": -10.8, "upper_mark_eV": -2.2}, "Ge 4p": {"electrons_per_atom": 3.2, "centre_eV": -3.15, "lower_mark_eV": -7.0, "upper_mark_eV": -0.7}}, "states_at_the_fermi_level_per_eV_per_atom": 0.36, "mean_states_per_eV_per_atom_in_ranges_from_the_fermi_level": {"−1.5 to 0 eV": 0.46, "−0.3 to 0 eV": 0.41, "0 to 0.3 eV": 0.36, "0 to 1.5 eV": 0.28}, "shares_at_the_fermi_level_percent": {"Sn 5p": 43, "Ca 3d": 16, "Cu 3d": 13, "Ge 4p": 10, "Sn 5s": 4, "Ge 4s": 2, "the rest": 10}, "states_at_the_fermi_level_per_eV_per_atom_of_its_element": {"Ca 3d": 0.29, "Cu 3d": 0.12, "Sn 5s": 0.05, "Sn 5p": 0.52, "Ge 4s": 0.082, "Ge 4p": 0.37}}, "structure": {"cell": {"a": 4.337, "c": 10.7}, "sites": [["Ca", "2g", 0, 0.5, 0.248], ["Cu", "1a", 0, 0, 0], ["Cu", "1b", 0.5, 0.5, 0], ["Cu", "2g", 0, 0.5, 0.63], ["Sn", "1c", 0.5, 0.5, 0.5], ["Sn", "2g", 0, 0.5, 0.8676], ["Ge", "1d", 0, 0, 0.5]], "relaxed_in": "r²SCAN", "starting_structure": "a calculated one from the Alexandria database"}, "ground_state": {"method": "r²SCAN", "program": "our DFT code", "energy_above_hull_meV_per_atom": 58, "magnetic_order": "none"}, "notes_on_the_results": {"notes": ["Within 1.5 eV of the Fermi level the density of states, per eV and atom and averaged over about 0.1 eV, is highest (0.51) at −1.10 eV. Within 1.5 eV of the Fermi level it is lowest (0.15) at +1.15 eV."]}, "run_times": {"this_property": ["Our DFT code, r²SCAN single point with density of states, 2 runs (10 atoms, 256 k-points, 1,350-point k-mesh for the density of states): 25 to 27 s each on 16 vCPUs (AMD EPYC).", "Of these, the runs added for the analysis of the shells (methods run: r²SCAN) used 7.2 vCPU-minutes.", "Of these, the runs added for the analysis of the Fermi level (methods run: r²SCAN) used 6.7 vCPU-minutes.", "A calculation may also rest on runs that weren't added for it."]}}